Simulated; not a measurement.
{"conductor": "Al3Ti (D022)", "space_group": "I4/mmm (139)", "shape": "a free-standing wire along [001]", "atoms_in_the_bare_cut's_repeat": "Al36Ti12", "nominal_diameter_nm_at_r²SCAN's_lattice": 1.06, "series": ["The wires of Al3Ti (D022) along [001]"], "about": "The ballistic conductance counts the channels that are open along the current, with the atoms at rest. It's the most that this perfect periodic structure could pass, with ideal contacts, and isn't a resistivity: a real line conducts far less once it's longer than a mean free path, and roughness can scatter its surface's states most.", "method": "Plane-wave PAW DFT in VASP, in r²SCAN, PBEsol and RPBE, at 450 eV, with the datasets Al and Ti_pv, about 11 Å of vacuum and no dipole correction. The structure is r²SCAN's, and in PBEsol and RPBE it's scaled evenly to that method's own bulk volume, without being relaxed again. The self-consistent run, which gives the work function, has a Gaussian smearing of 0.06 eV, and k-points that span 60 Å or more. In its fixed potential we took the bands and their slopes at 24 k-points in r²SCAN, on a mesh that is 3 times as fine near the Fermi level. Our own script then continued each level linearly across its cell of that mesh, found the chemical potential at 300 K, and averaged the number of open channels over the electrons' energies. The bulk's values are calculated likewise, along the same direction. The nominal diameter and cross-section are those of a cylinder that holds the conductor's atoms at the bulk's mean volume for an atom. The excess energy is at 0 K, over as much of the bulk crystal as its atoms make. 1 fΩ m² is 10⁻¹⁵ Ω m², and one quantum is 77.5 µS.", "structure_found_by": "Of the round cuts of about this diameter through the crystal, we took the one that breaks the fewest bonds for its girth and keeps near the formula, by a count of bonds and not by DFT. It keeps r²SCAN's bulk lattice along its axis, in the shortest repeat. PBEsol relaxed all its atoms, both as cut and from a shaken start with no symmetry. The shaken one ended 2.615 eV lower, and r²SCAN then relaxed that. Longer repeats and other packings weren't searched, so it needn't be the lowest form, and a real wire might reconstruct or break up. r²SCAN's relaxation has 0.1 eV of smearing, and k-points that span 80 Å or more. With those it also tried a start with parallel moments and one with mixed signs. The cell is 0.266 eV lower with moments, so it was relaxed again with them, and the other methods start from those. Each method's final run also started from larger moments, whose state is taken, with no further relaxation, if it's over 3 meV lower. Another magnetic order may be lower still.", "tests": "Our sums gave free electrons' exact conductance within 1% in one, two and three dimensions, but they can miscount at a node or a small gap, usually upwards, unless the mesh there is very fine. Several metals' bulk conductances are within about 1% of those that a second code, our DFT code, gave by another method, and CoSi's and CuAl2's within 3%. A finer mesh moved most tested bulks' by at most about 1%. In six wires, of Cu, Ru, Mo, NiAl, CoSi and NbAs, a cutoff of 600 eV, 5 Å more vacuum or denser k-points in the self-consistent run moved r²SCAN's conductance by at most 1.3%, its excess energy by 0.2% and its work function by 0.09 eV (2%). Two other settings matter more. ", "lab_check": "The conductance hasn't been checked against measurements. The work functions missed our check, on 24 clean faces of ten elements, in films of 1.5 nm or more, against Derry, Kern and Worth's recommended values (as arXiv:1902.07811 quotes them). On average r²SCAN's were 0.28 eV (5.9%) off, PBEsol's 0.20 eV (4.2%) and RPBE's 0.41 eV (8.7%), mostly too low, where our mark was 5%. Their changes between faces were 38 to 43% off, against a mark of 35%, though about 89% had the right sign.", "doubts": ["Some of these results are doubtful; see the notes after them."], "results": {"r²SCAN": {"ballistic_conductance_along": {"[001]": {"in_quanta_of_2e2_over_h": 2.69, "per_area_of_the_cross_section_per_fOhm_m2": 0.238, "the_bulk's_per_fOhm_m2": 0.5, "over_the_bulk's": 0.475, "quanta_with_the_chemical_potential_shifted_by_eV": {"-0.2": 4.0, "-0.1": 3.98, "+0.1": 1.78, "+0.2": 2.82}, "percent_in_the_up_spin": 60, "conductivity_over_the_bulk's_if_all_states_had_one_lifetime": 0.272}}, "the_bulk's_density_of_states": 0.395, "work_function_eV": 4.13, "excess_energy_eV_per_atom": 0.714, "excess_energy_per_nominal_surface_J_m2": 1.93, "moments_in_the_atoms'_spheres_muB": {"least": -0.93, "most": 1.07, "sum": 1.72}, "another_state_of_the_spins": {"from": "larger starting moments", "the_cell's_energy_over_the_state_above_eV": 0.089, "moments_muB": {"least": -0.19, "most": 0.99, "sum": 3.7}}}, "PBEsol": {"lengths_scaled_by": 0.999, "ballistic_conductance_along": {"[001]": {"in_quanta_of_2e2_over_h": 3.94, "per_area_of_the_cross_section_per_fOhm_m2": 0.349, "the_bulk's_per_fOhm_m2": 0.501, "over_the_bulk's": 0.697, "quanta_with_the_chemical_potential_shifted_by_eV": {"-0.2": 3.76, "-0.1": 4.27, "+0.1": 3.53, "+0.2": 3.77}, "percent_in_the_up_spin": 46, "conductivity_over_the_bulk's_if_all_states_had_one_lifetime": 0.466}}, "density_of_states_at_the_chemical_potential_per_eV_and_atom_of_the_conductor": 0.575, "the_bulk's_density_of_states": 0.424, "work_function_eV": 4.08, "excess_energy_eV_per_atom": 0.748, "excess_energy_per_nominal_surface_J_m2": 2.03, "moments_in_the_atoms'_spheres_muB": {"least": -0.04, "most": 0.42, "sum": 2.14}}, "RPBE": {"lengths_scaled_by": 1.0133, "ballistic_conductance_along": {"[001]": {"in_quanta_of_2e2_over_h": 3.45, "per_area_of_the_cross_section_per_fOhm_m2": 0.297, "the_bulk's_per_fOhm_m2": 0.489, "over_the_bulk's": 0.607, "quanta_with_the_chemical_potential_shifted_by_eV": {"-0.2": 3.96, "-0.1": 3.92, "+0.1": 3.91, "+0.2": 3.88}, "percent_in_the_up_spin": 48, "conductivity_over_the_bulk's_if_all_states_had_one_lifetime": 0.45}}, "density_of_states_at_the_chemical_potential_per_eV_and_atom_of_the_conductor": 0.434, "the_bulk's_density_of_states": 0.438, "work_function_eV": 3.96, "excess_energy_eV_per_atom": 0.634, "excess_energy_per_nominal_surface_J_m2": 1.67, "moments_in_the_atoms'_spheres_muB": {"least": -0.07, "most": 0.63, "sum": 2.69}}}, "agreement_on_the_conductance_per_area": {"[001]": {"range_across_methods_as_percent_of_their_mean": 38, "it_is": "below the bulk's in every method"}}, "inside_the_wire": {"about": "In r²SCAN. The shares of the conductance along [001] weigh each state by its projections on the atoms' spheres, which favour d orbitals.", "a_bond_joins_atoms_of_the_ideal_cut_within_A": 3.24, "percent_of_the_bulk's_bonds_lost": 26, "mean_change_in_a_bond's_length_percent": 2.2, "widest_distance_across_between_nuclei_A": 9.5, "percent_of_atoms_that_lost_a_bond": 67, "percent_of_the_conductance_on_those": 73}, "structure_in_r²SCAN": {"repeat_A": [[8.5557, 0.0, 0.0]], "currents'_directions": {"[001]": [1.0, 0.0, 0.0]}, "atoms_A": [["Al", 2.229, 5.719, 9.704], ["Al", 6.506, 5.72, 9.703], ["Ti", 4.367, 5.613, 7.514], ["Al", 0.089, 5.582, 7.746], ["Ti", 0.089, 3.531, 9.591], ["Al", 4.366, 3.761, 9.558], ["Ti", 0.09, 7.611, 9.439], ["Al", 4.368, 7.418, 9.652], ["Ti", 4.368, 5.448, 11.593], ["Al", 0.09, 5.663, 11.4], ["Al", 6.506, 3.899, 7.876], ["Al", 2.228, 3.898, 7.876], ["Al", 6.482, 7.324, 7.804], ["Al", 2.252, 7.323, 7.805], ["Al", 6.53, 3.815, 11.3], ["Al", 2.204, 3.814, 11.301], ["Al", 6.508, 7.647, 11.633], ["Al", 2.23, 7.646, 11.634], ["Al", 2.379, 1.688, 9.564], ["Al", 2.074, 5.585, 5.674], ["Al", 6.352, 1.691, 9.556], ["Al", 6.658, 5.593, 5.672], ["Al", 2.255, 9.432, 9.66], ["Al", 6.482, 9.433, 9.662], ["Al", 2.205, 5.667, 13.414], ["Al", 6.532, 5.665, 13.413], ["Ti", 4.361, 1.938, 7.655], ["Ti", 0.083, 3.684, 5.919], ["Al", 1.412, 1.559, 7.137], ["Al", 5.689, 3.168, 5.535], ["Ti", 0.091, 7.512, 5.904], ["Al", 3.048, 8.022, 5.482], ["Ti", 4.369, 1.914, 11.485], ["Al", -1.228, 1.491, 11.991], ["Ti", 4.369, 9.257, 7.765], ["Al", -1.255, 9.647, 7.149], ["Ti", 0.091, 3.773, 13.234], ["Al", 3.023, 3.154, 13.622], ["Ti", 4.369, 9.399, 11.372], ["Al", 0.093, 9.362, 11.519], ["Ti", 0.091, 7.376, 13.386], ["Al", 4.371, 7.524, 13.348], ["Al", 3.004, 3.138, 5.529], ["Al", 7.282, 1.555, 7.108], ["Al", 1.448, 9.647, 7.139], ["Al", 5.701, 8.039, 5.479], ["Al", 1.424, 1.487, 12.011], ["Al", 5.726, 3.144, 13.623]], "their_moments_muB": [0.0, 0.0, 0.0, 0.0, 0.0, 0.0, 0.0, 0.0, 0.0, 0.0, 0.0, 0.0, 0.0, 0.0]}, "notes_on_the_results": {"doubts": ["An atom moved by 1.6 Å from the ideal cut, so this has partly rebuilt itself, and may no longer have the named faces or the crystal's packing.", "It has moments in r²SCAN, unlike the bulk in these runs. r²SCAN tends to overestimate a metal's moments, so they may be too large or spurious.", "The methods differ by over half on the largest moment, which is part of their spread.", "In r²SCAN two starts ended in different states of the spins. "]}, "run_times": ["r²SCAN relaxation of a bulk crystal, in VASP, 2 runs (4 atoms): 65 to 144 s each on 16 vCPUs (AMD EPYC).", "r²SCAN bands of a bulk crystal, in VASP (4 atoms): 1,360 s on 32 vCPUs (Intel Xeon).", "PBEsol relaxation of a bulk crystal, in VASP, 2 runs (4 atoms): 24 to 29 s each on 16 vCPUs (AMD EPYC, Intel Xeon).", "PBEsol bands of a bulk crystal, in VASP (4 atoms): 480 s on 32 vCPUs (AMD EPYC).", "RPBE relaxation of a bulk crystal, in VASP, 2 runs (4 atoms): 26 to 50 s each on 16 vCPUs (AMD EPYC).", "RPBE bands of a bulk crystal, in VASP (4 atoms): 1,020 s on 32 vCPUs (AMD EPYC).", "PBEsol relaxation of a wire, in VASP, which ended unfinished, 2 runs (48 atoms): 2,303 to 2,718 s each on 32 vCPUs (AMD EPYC).", "PBEsol relaxation of a wire, in VASP, 2 runs (48 atoms): 911 to 1,670 s each on 32 vCPUs (AMD EPYC).", "r²SCAN relaxation of a wire, in VASP, 2 runs (48 atoms): 1,712 to 12,022 s each on 32 vCPUs (AMD EPYC).", "r²SCAN single point of a wire, in VASP, 3 runs (48 atoms): 1,846 to 4,709 s each on 32 vCPUs (AMD EPYC, Intel Xeon).", "r²SCAN bands of a wire, in VASP (48 atoms): 13,648 s on 32 vCPUs (Intel Xeon).", "r²SCAN single point of a bulk crystal, in VASP (4 atoms): 152 s on 16 vCPUs (AMD EPYC).", "PBEsol bands of a wire, in VASP (48 atoms): 4,294 s on 32 vCPUs (AMD EPYC).", "PBEsol single point of a wire, in VASP (48 atoms): 1,281 s on 32 vCPUs (AMD EPYC).", "PBEsol single point of a bulk crystal, in VASP (4 atoms): 36 s on 16 vCPUs (Intel Xeon).", "RPBE bands of a wire, in VASP (48 atoms): 5,784 s on 32 vCPUs (Intel Xeon).", "RPBE single point of a wire, in VASP (48 atoms): 1,268 s on 32 vCPUs (Intel Xeon).", "RPBE single point of a bulk crystal, in VASP (4 atoms): 35 s on 16 vCPUs (AMD EPYC)."]}